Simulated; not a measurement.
{"formula": "Rb2ZnGeCl6", "space_group": "R-3", "property": "effective masses", "method": {"name": "r²SCAN+rVV10 without spin–orbit coupling or phonons, as the bare bands' conductivity masses, averaged over each edge's carriers at 300 K", "program": "The DFT code and BoltzTraP2 26.3.1", "known_error": "In our tests against HSE06 with spin–orbit coupling, r²SCAN's mean masses were 8% off for the electrons of 12 semiconductors and 13% off for the holes of nine, which were mostly too light."}, "notes": ["The distance to the next band is the least at one k-point, among the states within 0.1 eV of the edge.", "Coordinates of k are in the reciprocal axes of the conventional cell.", "The remaining notes are on the crystal's structure and ground state.", "The gap of a halide in r²SCAN+rVV10 is typically 25 to 35% too narrow, by our tests."], "values": {"electron_mass_mₑ": 0.33, "electron_density_of_states_mass_mₑ": 0.73, "effective_density_of_conduction_states_at_300_K_per_cm3": 1.6e+19, "conduction_bottom_at": "zone-boundary point k = (0.5, 0, 0.5)", "distance_to_the_next_conduction_band_eV": 2.5, "hole_mass_mₑ": 0.65, "hole_density_of_states_mass_mₑ": 2.2, "effective_density_of_valence_states_at_300_K_per_cm3": 8.2e+19, "valence_top_at": "zone-boundary point k = (0, 0.5, 1)", "distance_to_the_next_valence_band_eV": 1.37}, "structure": {"cell": {"a": 7.15, "c": 17.446}, "sites": [["Rb", "6c", 0, 0, 0.25], ["Zn", "3a", 0, 0, 0], ["Ge", "3b", 0, 0, 0.5], ["Cl", "18f", 0.011, 0.4857, 0.7474]], "relaxed_in": "r²SCAN+rVV10", "starting_structure": "a calculated one from the Alexandria database"}, "ground_state": {"method": "r²SCAN+rVV10", "program": "dft", "energy_above_hull_meV_per_atom": 40, "magnetic_order": "none"}, "notes_on_the_results": {"notes": ["The remaining notes are on the crystal's structure and ground state.", "The crystal's relaxation began in space group R3 with 10 atoms in the primitive cell, and ended within 0.03 Å of the higher symmetry of space group R-3."]}, "run_times": {"this_property": ["r²SCAN+rVV10 single point with band energies (10 atoms, 50 k-points, bands at 40 k-points): 16 s on 4 vCPUs (Intel Xeon).", "r²SCAN+rVV10 single point with band energies, 5 runs (10 atoms, 50 k-points): from 11 s (bands at 262 k-points) to 26 s (bands at 236 k-points) on 16 vCPUs (Intel Xeon), summing to 82 s.", "BoltzTraP2, band interpolation and Boltzmann transport (10 atoms, 2 bands, 765 irreducible k-points): 20 s on 4 vCPUs (Intel Xeon).", "Together these used 24 vCPU-minutes."]}}